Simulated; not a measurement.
{"formula": "Pd6Au3Sb", "space_group": "P2_1/m", "property": "Mössbauer parameters", "of": {"nucleus": "121Sb"}, "method": {"name": "r²SCAN", "program": "dft", "known_error": "In our tests its isomer shifts missed 16 measured ones by 0.5 mm/s on average, and its quadrupole couplings missed 83 measured ones of various elements, three of them Sb's, by 10% in the median."}, "notes": ["The parameters are for atoms at rest. Velocities are for the γ ray of 37.13 keV. The coupling is eQVzz, for the ground level's tabulated quadrupole moment Q of −543 mb (Stone, IAEA, INDC(NDS)-0833, 2021).", "The isomer shift is against InSb, from the density at the nucleus by a straight line that is fitted to the measured shifts of 16 sites. In our tests that line put InSb itself at +0.47 mm/s, and not at zero. How well it ranks similar crystals hasn't been tested.", "Spin–orbit coupling is left out, which can move the gradients at and beside Au and Sb. In our tests it moved some heavy elements' by next to nothing, and Bi's in Bi₂Se₃ by over half.", "Where the asymmetry is near 1, the signs and Vzz's axis say little."], "values": {"sites": {"Sb": {"isomer_shift_mm_per_s": 1.16, "quadrupole_coupling_mm_per_s": 3.37, "Vzz_1e21_V_per_m2": -7.68, "asymmetry": 0.95, "Vzz_axis": "at 27° to its shortest bond (to Pd)"}}}, "structure": {"cell": {"a": 8.744, "b": 4.1, "c": 9.141, "beta": 94.85}, "sites": [["Pd", "2e", 0.0446, 0.25, 0.4012], ["Pd", "2e", 0.2596, 0.25, 0.0025], ["Pd", "2e", 0.3376, 0.25, 0.3099], ["Pd", "2e", 0.453, 0.25, 0.5975], ["Pd", "2e", 0.6268, 0.25, 0.1791], ["Pd", "2e", 0.863, 0.25, 0.7965], ["Au", "2e", 0.1602, 0.25, 0.7014], ["Au", "2e", 0.75, 0.25, 0.4958], ["Au", "2e", 0.945, 0.25, 0.1], ["Sb", "2e", 0.5796, 0.25, 0.8655]], "relaxed_in": "r²SCAN", "starting_structure": "a calculated one from the Alexandria database"}, "ground_state": {"method": "r²SCAN", "program": "dft", "energy_above_hull_meV_per_atom": 14, "magnetic_order": "none"}, "notes_on_the_results": {"notes": ["By Löwdin's projections, Sb's valence shell holds 1.56 s and 3.16 p electrons, of which the p orbital along the axis of Vzz holds 1.10 electrons, and the two across it 1.03 each on average. These counts move charge from anions to cations, so they compare only between sites with like neighbours, and to about 0.03 electron. In our tests an imbalance of under 0.2 electron followed the gradient poorly. In a few test crystals an s electron was worth about −19 mm/s of shift, and a p electron +1."]}, "run_times": {"this_property": ["r²SCAN single point with electric field gradients, 2 runs (20 atoms): 37 s (300 k-points) and 1.9 min (576 k-points) on 16 vCPUs (Intel Xeon).", "r²SCAN single point (20 atoms, 300 k-points): 77 s on 16 vCPUs (Intel Xeon).", "Together these used 61 vCPU-minutes."]}}